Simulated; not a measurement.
{"formula": "Ca3MoO6", "space_group": "C2/m", "property": "electronic permittivity and Born charges", "method": {"name": "HSE06 perturbation theory, with the ions held, on the structure from r²SCAN", "program": "dft", "known_error": "In our tests of HSE06 on 19 crystals without moments, the electronic permittivity was typically 2% from the measured one, and at worst 35% too low."}, "notes": ["The indices and the reflectance, at normal incidence, hold well below the gap and above the vibrations, and the polarisability is by Clausius and Mossotti's relation. A single permittivity is a mean over directions, and the single index and the reflectance follow from the mean electronic permittivity. The principal indices are listed lowest first, and the birefringence is their spread.", "Tensors have x along a and y in the plane of a and b, and a Born tensor is that of the atom at its site's listed position, with a row for each direction of the field. An element's sites are numbered in the structure's order.", "The remaining notes are on the crystal's structure and ground state.", "The gap in r²SCAN is typically 20 to 30% too narrow, by our tests."], "caution": "Some of these results are doubtful; see the notes after them.", "structure": {"cell": {"a": 9.689, "b": 5.7, "c": 5.658, "beta": 123.59}, "sites": [["Ca", "2a", 0, 0, 0], ["Ca", "4i", 0.2466, 0, 0.7164], ["Mo", "2d", 0, 0.5, 0.5], ["O", "4i", 0.2816, 0, 0.1576], ["O", "8j", 0.0704, 0.2651, 0.3455]], "relaxed_in": "r²SCAN", "starting_structure": "a calculated one from the Alexandria database"}, "values": {"electronic_permittivity": 4.08, "refractive_index": 2.02, "principal_refractive_indices": [2.007, 2.012, 2.043], "birefringence": 0.036, "reflectance_below_the_gap": 0.114, "electronic_polarisability_Å3_per_formula_unit": 15.8, "electronic_permittivity_tensor": [[4.14, 0, 0.06], [0, 4.05, 0], [0.06, 0, 4.06]], "born_charges_e": [{"site": "Ca1", "mean": 2.96, "tensor": [[2.77, 0, -0.48], [0, 2.97, 0], [0.5, 0, 3.14]]}, {"site": "Ca2", "mean": 2.46, "tensor": [[2.48, 0, 0.13], [0, 2.49, 0], [-0.28, 0, 2.42]]}, {"site": "Mo", "mean": 7.46, "tensor": [[7.84, 0, 0.14], [0, 7.25, 0], [0.13, 0, 7.27]]}, {"site": "O1", "mean": -2.55, "tensor": [[-2.5, 0, -1.22], [0, -1.52, 0], [-1.16, 0, -3.64]]}, {"site": "O2", "mean": -2.56, "tensor": [[-2.64, 1.05, 0.63], [1.14, -3.04, -0.66], [0.56, -0.64, -1.99]]}]}, "ground_state": {"method": "r²SCAN", "program": "dft", "energy_above_hull_meV_per_atom": 44, "magnetic_order": "none"}, "notes_on_the_results": {"notes": ["The structure's stability wasn't tested in HSE06. In r²SCAN a vibration at Γ is imaginary, at 51i cm⁻¹.", "The remaining notes are on the crystal's structure and ground state.", "The crystal lies 44 meV per atom above another structure of this formula, one from Alexandria in space group R-3."]}, "run_times": {"this_property": ["HSE06 single point (10 atoms, 36 k-points): 7 s on 16 vCPUs (Intel Xeon).", "HSE06 DFPT permittivity and Born charges with their ground state (10 atoms, 36 k-points, further k-points of its own for the field's response): 43 s on 16 vCPUs (Intel Xeon).", "Together these used 13 vCPU-minutes."]}}